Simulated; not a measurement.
{"formula": "Hg2In2PaI6", "space_group": "C2/m", "property": "altermagnetism and spin splitting", "method": {"name": "r²SCAN+rVV10", "program": "dft", "known_error": "Its classing of a given order agreed with a second analysis for all 137 antiferromagnets in our tests, so it is as sure as the calculated order and structure."}, "notes": ["These values belong to the calculated collinear order, which may well not be the real one, and another order would have others.", "The values leave out spin–orbit coupling.", "The remaining notes are on the crystal's structure and ground state.", "Few compounds of Pa have been made, so a missing competing phase is likelier than usual.", "A partly filled 5f shell has several states in r²SCAN, and a calculation can end in one that is up to 0.1 eV per atom above the lowest, with another gap and another ranking of the magnetic orders.", "The moments on protactinium are the spins alone, without the orbital moment, which opposes the spin and is usually as large or larger. The real moments on protactinium, and their order, may be quite different, or they may vanish.", "r²SCAN puts the filled 5f levels of protactinium too high and the empty ones too low, so the real gap may be much wider than r²SCAN's, as it was by 1.5 to 2 eV in our tests of three dioxides.", "With spin–orbit coupling a gap in r²SCAN+rVV10 is usually too narrow, so it needn't be nearer the real one than the gap without.", "r²SCAN+rVV10 can choose the wrong magnetic order, or give one to a crystal that really has none."], "caution": "The crystal's structure or ground state is in some doubt; see the notes after the results.", "structure": {"cell": {"a": 7.605, "b": 16.209, "c": 8.729, "beta": 119.54}, "sites": [["Hg", "4g", 0, 0.1794, 0], ["In", "4h", 0, 0.3281, 0.5], ["Pa", "2c", 0, 0, 0.5], ["I", "4i", 0.2216, 0, 0.2889], ["I", "8j", 0.2737, 0.1337, 0.7404]], "relaxed_in": "r²SCAN+rVV10", "starting_structure": "a calculated one from the Alexandria database"}, "values": {"is_altermagnet": false, "largest_spin_moment_within_a_sphere_μB": 1.04}, "ground_state": {"method": "r²SCAN+rVV10", "program": "dft", "energy_above_hull_meV_per_atom": 97, "magnetic_order": "antiferromagnetic", "kind_of_order_is_decided_in_this_method": false}, "notes_on_the_results": {"notes": ["In the calculated order, spins are parallel out to 8.73 Å, and opposed in all of the Pa–Pa pairs at 8.95 Å and in all at 11.12 Å. The real crystal's pattern can be another.", "It isn't an altermagnet, since a translation takes one spin's atoms to the other's, which makes the two spins' bands the same at every k-point. None of the orders that were searched is one.", "The remaining notes are on the crystal's structure and ground state.", "The crystal's relaxation moved far from the starting structure.", "The crystal's strongest bonds, judged by their lengths, formed layers before its relaxation, and now form a three-dimensional network.", "The magnetic order is undecided, since the lowest states are too close to rank with confidence. The spins lie 7.6 Å or more apart and hardly couple, so they would be paramagnetic at all but the lowest temperatures.", "The ground state's band edges weren't searched for again with spin–orbit coupling, so its gap with that may be too wide."]}}